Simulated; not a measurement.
{"material": "amorphous Si₅₃Li₂₉Al₁₈ oxide", "family": "silicate glasses and oxynitrides", "design": {"base": "Si", "second": "Al", "second_percent": 18, "third": "Li", "third_percent": 29, "fourth": null, "fourth_percent": 0, "nitrogen": 0}, "nominal_atomic_percent": {"Al": 7.27, "Li": 11.72, "O": 59.6, "Si": 21.41}, "method": "The learned potential PET-MAD-S 1.6 cooled 6 melts of about 99 atoms (starting temperature 3600 to 4400 K) at 100 to 120 K/ps, with its pressure corrected to DFT's, to 45% of their starting temperature, and then to 300 K in a few ps. r²SCAN+rVV10 then relaxed each glass's atoms and volume at 0 K. Springs kept the hot anions from pairing. So fast a quench leaves more disorder than a real glass has, and the composition may really crystallise or unmix. VASP then calculated the cells in r²SCAN+rVV10 at one k-point, without spin. A cell counts as relaxed if no force is over 0.15 eV/Å. A learned potential proposes how the ions follow a strain or a field, and directions in which it slides are pinned. That can leave one cell's modulus a fifth too high. The moduli are Voigt's averages, an upper bound. Neighbours are counted within 1.32 times the cation's usual distance to its three nearest anions, and their means are over the cations. The mean bond length averages each kind of bond's median. The formation energy is from the elements' crystals and molecules, whose runs had their own cutoff and k-meshes, with no correction. The electrons' responses are plain r²SCAN's. The spectrum is of independent electrons on a finer mesh, with the empty bands raised by HSE06's shift. Tauc's line is fitted where α is 30,000 to 200,000 per cm, and no gap is given where it ends well below the cells' lowest transitions. The index is at 633 nm, from ε∞ in a finite field, with that spectrum's dispersion.", "check_against_measurements": {"summary": "Against measurements on dense films and bulk glasses of oxides and oxynitrides, this method's mean error, and its root-mean-square error in a change, were: density 1% low and 5% (45 cases); Young's modulus 18% low and 21% (29 cases); index 1% high and 3% (34 cases); dielectric constant κ 3% low and 37% (76 cases); Tauc gap 13% low and 23% (31 cases, and 1 with no value). Over amorphous materials of all sorts, they were 1% high and 2% for 50 bond lengths, and 1% high and 13% for 53 coordination numbers. No formation energy or thermal conductivity was compared.", "properties": {"density": {"bar": "met", "least_change_taken_as_resolved": "12%"}, "Young's modulus": {"bar": "missed, with an error in a change of 21% (23% among films), against a bar of 11% and 64% for predicting no change", "least_change_taken_as_resolved": "26%"}, "refractive index": {"bar": "missed, with an error in a change of 4.1% among films, against a bar of 3.5% and 19% for predicting no change", "least_change_taken_as_resolved": "7%"}, "dielectric constant κ": {"bar": "missed, with an error in a change of 37% (45% among films), against a bar of 15% and 90% for predicting no change", "least_change_taken_as_resolved": "57%"}, "Tauc gap": {"bar": "missed, with an error in a change of 23%, against a bar of 9% and 39% for predicting no change", "least_change_taken_as_resolved": "26%"}, "mean bond length": {"bar": "missed, with an error in a change of 2.7% among films, against a bar of 2% and 22% for predicting no change", "least_change_taken_as_resolved": "4%"}, "mean coordination number": {"bar": "missed, with an error in a change of 13% (15% among films), against a bar of 10% and 69% for predicting no change", "least_change_taken_as_resolved": "17%"}}}, "density_g_per_cm3": {"mean": 2.454, "standard_error": 0.04, "cells": 6}, "youngs_modulus_gpa": {"mean": 78.036, "standard_error": 5.151, "cells": 6}, "refractive_index": {"mean": 1.536, "standard_error": 0.008, "cells": 4}, "static_dielectric_constant": {"mean": 5.965, "standard_error": 0.334, "cells": 4}, "tauc_gap_ev": {"mean": 6.641, "standard_error": 0.086, "cells": 4}, "mean_coordination": {"mean": 4.0, "standard_error": 0.047, "cells": 6}, "mean_bond_length_angstrom": {"mean": 1.759, "standard_error": 0.006, "cells": 6}, "formation_energy_ev_per_atom": {"mean": -2.923, "standard_error": 0.004, "cells": 6}, "reuss_lower_bound_on_youngs_modulus_gpa": 71.408, "neighbours": {"Al": {"O": {"number": 4.163, "median_distance_angstrom": 1.765}}, "Li": {"O": {"number": 3.884, "median_distance_angstrom": 2.013}}, "O": {"Al": {"number": 0.507, "median_distance_angstrom": 1.765}, "Li": {"number": 0.759, "median_distance_angstrom": 2.013}, "Si": {"number": 1.442, "median_distance_angstrom": 1.624}}, "Si": {"O": {"number": 4.008, "median_distance_angstrom": 1.624}}}, "spectrum": {"note": "Near and below the gap it includes the defect states that so fast a quench leaves.", "photon_energy_ev": [5.6, 6.1, 6.6, 7.1, 7.6, 8.1, 8.6, 9.1, 9.6], "epsilon_2": [0.001, 0.006, 0.024, 0.069, 0.15, 0.291, 0.469, 0.692, 0.951]}, "notes_on_the_results": {"remarks": ["HSE06's highest filled and lowest empty levels at Γ, which may be a defect's, lie 6.24, 5.73, 6.22, 5.02 eV apart in the cells. It puts the six levels on each side of the gap 1.16 eV further apart, on average, than r²SCAN does.", "Tauc's line is fitted to the cells' mean r²SCAN spectrum of independent electrons, raised by that much, where α is 30,000 to 200,000 cm⁻¹. α first reaches 10,000 cm⁻¹ at 6.85 eV and 100,000 cm⁻¹ at 8.50 eV.", "The cells' own indices are 1.530, 1.538, 1.556, 1.519, and those cells' mean density is 2.430 g/cm³."]}, "run_times": ["melt and quench on the learned potential PET-MAD-S 1.6 (with VASP's single points, to correct its pressure), 6 runs (97 to 103 atoms): 4,371 to 7,647 s each on 4 vCPUs (AMD EPYC).", "r²SCAN+rVV10 relaxation in VASP, 6 runs (97 to 103 atoms): 180 to 737 s each on 16 vCPUs (AMD EPYC, Intel Xeon).", "r²SCAN response to a field in VASP, 4 runs (97 to 103 atoms): 636 to 866 s each on 16 vCPUs (AMD EPYC, Intel Xeon).", "r²SCAN+rVV10 force constants in VASP, 4 runs (97 to 103 atoms): 374 to 464 s each on 16 vCPUs (AMD EPYC, Intel Xeon).", "r²SCAN+rVV10 elastic constants in VASP, 6 runs (97 to 103 atoms): 523 to 1,084 s each on 16 vCPUs (AMD EPYC, Intel Xeon).", "HSE06 levels in VASP, 4 runs (97 to 103 atoms): 87 to 138 s each on 16 vCPUs (AMD EPYC, Intel Xeon).", "r²SCAN optical spectrum in VASP, 4 runs (97 to 103 atoms): 236 to 906 s each on 16 vCPUs (AMD EPYC, Intel Xeon).", "r²SCAN response to a field in VASP (again, by damped steps, as the Born charges had missed their sum rule) (103 atoms): 1,334 s on 16 vCPUs (AMD EPYC)."]}